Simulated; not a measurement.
{"material": "amorphous Al₀.₆Mg₀.₄O₁.₃ on GaN", "family": "amorphous insulators on GaN and silicon carbide", "design": {"channel": "GaN", "host": "Al", "guest": "Mg", "share": 0.4, "nitrogen": 0}, "what": "one periodic stack of amorphous Al₀.₆Mg₀.₄O₁.₃ and GaN(0001), with two interfaces", "formula": "Al34Ga120Mg23H18N120O83", "method": "Quenched from the melt with the learned potential PET-MAD, and partly relaxed in r²SCAN with the channel's inner planes held. The barriers use this stack's line-up, HSE06 edges for the channel, and dielectric-dependent PBE0 edges for the vibrating glass. The channel is two mirrored halves, whose backs are capped with hydrogen and face each other across a gap.", "check_against_measurements": {"summary": "Barriers for holes were compared with 18 photoemission values from three groups, mostly of simple oxides on GaN. A change of insulator within one group's values was 0.63 eV off, against 1.03 eV for predicting no change, but among the metal oxides alone it was hardly better than predicting no change. Barriers for electrons failed the same check (1.6 eV off, no better than no change), and oxynitrides, the interface's own dipole and the other properties are unchecked.", "properties": {"barrier for holes": {"bar": "missed, with an error in a change of 0.63 eV, where 0.5 was allowed and predicting no change gives 1.03", "least_change_taken_as_resolved": "0.65 eV"}}, "failed": {"barrier for electrons": "an error in a change of 1.63 eV, against a bar of 0.50 and 1.60 for predicting no change"}}, "known_limit": "Against 12 measured cases on GaN and SiC, ten of this method's conduction edges were within about 0.8 eV, as often high as low. MgO's was about 3 eV too low, and that of an oxide of Al and Ti 1.5 eV too high. So a change in the barrier for electrons between insulators was no better than predicting none.", "caveats": ["By our own rule, a cell is partly crystallised if its cations' strongest Bragg peak is over half a perfect crystal's. Glassy ones have 0.15 to 0.4 of it, and some lie between.", "The hybrid's gaps of these glasses can miss those of real films by about 2 eV either way. Silica's is 9.9 eV against a measured 8.9 (Afanas'ev and Stesmans, 2000), and MgO's barriers on GaN are 2.3 eV for holes and 0.1 for electrons, against a measured 1.2 and 2.8 (Supardan and colleagues, 2019)."], "against_photoemission": "This very pair wasn't compared. In the check's Al₂O₃ on GaN, the insulator's conduction edge over the channel's valence edge is 0.13 eV above the median of 3 series of measurements (whose values span 0.8 eV), and the barrier for holes is within 0.1 eV of the median of 2 series of measurements (whose values span 0.8 eV). In the check's Al₀.₆₄Ti₀.₃₆O₁.₆₈ on GaN, the insulator's conduction edge over the channel's valence edge is 1.55 eV above one group's measured value, and the barrier for holes is 0.66 eV above one group's measured value. This design may miss by another amount.", "quench_ps": 13.8, "partly_crystallised": false, "strongest_bragg_peak_of_the_cations": 0.291, "barriers_ev": {"electrons": 1.754, "holes": 1.945}, "r2scan_gap_at_one_k_point_ev": 2.366, "largest_force_left_ev_angstrom": 0.074, "structure_from_learned_potential": {"lattice_angstrom": [[9.567, 5.524, 0.0], [-9.567, 5.524, 0.0], [0.0, 0.0, 45.871]], "sites_fractional": [["Ga", 0.0029, 0.4987, 0.6121], ["Ga", 0.1693, 0.8314, 0.6115], ["Ga", 0.0037, 0.9989, 0.611], ["Ga", 0.1697, 0.3315, 0.6135], ["Ga", 0.3383, 0.669, 0.6124], ["Ga", 0.3395, 0.1644, 0.6127], ["Ga", 0.5028, 0.5, 0.609], ["Ga", 0.6718, 0.8348, 0.6095], ["Ga", 0.5073, 0.9982, 0.6126], ["Ga", 0.668, 0.3335, 0.6098], ["Ga", 0.8349, 0.667, 0.611], ["Ga", 0.8366, 0.1627, 0.6111], ["N", 0.1705, 0.6658, 0.598], ["N", 0.3392, 0.9984, 0.5987], ["N", 0.1731, 0.1662, 0.5987], ["N", 0.3337, 0.5002, 0.5981], ["N", 0.5032, 0.8327, 0.5972], ["N", 0.5001, 0.3304, 0.5969], ["N", 0.6697, 0.6675, 0.5964], ["N", 0.8383, 0.9999, 0.5965], ["N", 0.6708, 0.1665, 0.5977], ["N", 0.8358, 0.5001, 0.5976], ["N", 0.0035, 0.8321, 0.5974], ["N", 0.0028, 0.3308, 0.5982], ["Ga", 0.1673, 0.6665, 0.5553], ["Ga", 0.3343, 1.0, 0.5556], ["Ga", 0.1679, 0.1672, 0.5556], ["Ga", 0.3325, 0.5, 0.5553], ["Ga", 0.4998, 0.8331, 0.5549], ["Ga", 0.4995, 0.3323, 0.5545], ["Ga", 0.6674, 0.667, 0.5543], ["Ga", 0.8342, 0.0003, 0.5544], ["Ga", 0.6671, 0.1661, 0.555], ["Ga", 0.834, 0.5002, 0.555], ["Ga", 0.0005, 0.8332, 0.555], ["Ga", 0.0006, 0.3331, 0.5555], ["N", 0.0, 0.5, 0.5411], ["N", 0.1667, 0.8333, 0.5411], ["N", 0.0, 0.0, 0.5411], ["N", 0.1667, 0.3333, 0.5411], ["N", 0.3333, 0.6667, 0.5411], ["N", 0.3333, 0.1667, 0.5411], ["N", 0.5, 0.5, 0.5411], ["N", 0.6667, 0.8333, 0.5411], ["N", 0.5, 0.0, 0.5411], ["N", 0.6667, 0.3333, 0.5411], ["N", 0.8333, 0.6667, 0.5411], ["N", 0.8333, 0.1667, 0.5411], ["Ga", 0.0, 0.5, 0.4984], ["Ga", 0.1667, 0.8333, 0.4984], ["Ga", 0.0, 0.0, 0.4984], ["Ga", 0.1667, 0.3333, 0.4984], ["Ga", 0.3333, 0.6667, 0.4984], ["Ga", 0.3333, 0.1667, 0.4984], ["Ga", 0.5, 0.5, 0.4984], ["Ga", 0.6667, 0.8333, 0.4984], ["Ga", 0.5, 0.0, 0.4984], ["Ga", 0.6667, 0.3333, 0.4984], ["Ga", 0.8333, 0.6667, 0.4984], ["Ga", 0.8333, 0.1667, 0.4984], ["N", 0.1667, 0.6667, 0.4845], ["N", 0.3333, 1.0, 0.4845], ["N", 0.1667, 0.1667, 0.4845], ["N", 0.3333, 0.5, 0.4845], ["N", 0.5, 0.8333, 0.4845], ["N", 0.5, 0.3333, 0.4845], ["N", 0.6667, 0.6667, 0.4845], ["N", 0.8333, 1.0, 0.4845], ["N", 0.6667, 0.1667, 0.4845], ["N", 0.8333, 0.5, 0.4845], ["N", 0.0, 0.8333, 0.4845], ["N", 1.0, 0.3333, 0.4845], ["Ga", 0.1667, 0.6667, 0.4418], ["Ga", 0.3333, 1.0, 0.4418], ["Ga", 0.1667, 0.1667, 0.4418], ["Ga", 0.3333, 0.5, 0.4418], ["Ga", 0.5, 0.8333, 0.4418], ["Ga", 0.5, 0.3333, 0.4418], ["Ga", 0.6667, 0.6667, 0.4418], ["Ga", 0.8333, 1.0, 0.4418], ["Ga", 0.6667, 0.1667, 0.4418], ["Ga", 0.8333, 0.5, 0.4418], ["Ga", 0.0, 0.8333, 0.4418], ["Ga", 1.0, 0.3333, 0.4418], ["N", 0.0, 0.5, 0.4279], ["N", 0.1667, 0.8333, 0.4279], ["N", 0.0, 0.0, 0.4279], ["N", 0.1667, 0.3333, 0.4279], ["N", 0.3333, 0.6667, 0.4279], ["N", 0.3333, 0.1667, 0.4279], ["N", 0.5, 0.5, 0.4279], ["N", 0.6667, 0.8333, 0.4279], ["N", 0.5, 0.0, 0.4279], ["N", 0.6667, 0.3333, 0.4279], ["N", 0.8333, 0.6667, 0.4279], ["N", 0.8333, 0.1667, 0.4279], ["Ga", 0.0, 0.5, 0.3852], ["Ga", 0.1667, 0.8333, 0.3852], ["Ga", 0.0, 0.0, 0.3852], ["Ga", 0.1667, 0.3333, 0.3852], ["Ga", 0.3333, 0.6667, 0.3852], ["Ga", 0.3333, 0.1667, 0.3852], ["Ga", 0.5, 0.5, 0.3852], ["Ga", 0.6667, 0.8333, 0.3852], ["Ga", 0.5, 0.0, 0.3852], ["Ga", 0.6667, 0.3333, 0.3852], ["Ga", 0.8333, 0.6667, 0.3852], ["Ga", 0.8333, 0.1667, 0.3852], ["N", 0.1667, 0.6667, 0.3712], ["N", 0.3333, 1.0, 0.3712], ["N", 0.1667, 0.1667, 0.3712], ["N", 0.3333, 0.5, 0.3712], ["N", 0.5, 0.8333, 0.3712], ["N", 0.5, 0.3333, 0.3712], ["N", 0.6667, 0.6667, 0.3712], ["N", 0.8333, 1.0, 0.3712], ["N", 0.6667, 0.1667, 0.3712], ["N", 0.8333, 0.5, 0.3712], ["N", 0.0, 0.8333, 0.3712], ["N", 1.0, 0.3333, 0.3712], ["H", 0.3333, 1.0, 0.349], ["H", 0.1667, 0.1667, 0.349], ["H", 0.3333, 0.5, 0.349], ["H", 0.5, 0.8333, 0.349], ["H", 0.6667, 0.6667, 0.349], ["H", 0.6667, 0.1667, 0.349], ["H", 0.8333, 0.5, 0.349], ["H", 0.0, 0.8333, 0.349], ["H", 1.0, 0.3333, 0.349], ["Ga", 0.0016, 0.5024, 0.0013], ["Ga", 0.1668, 0.8345, 0.0002], ["Ga", 0.0032, 0.0007, 0.0018], ["Ga", 0.1681, 0.3356, 0.0021], ["Ga", 0.3296, 0.6673, 0.9985], ["Ga", 0.3334, 0.1672, 0.0006], ["Ga", 0.5009, 0.5033, 0.9998], ["Ga", 0.6735, 0.8457, 1.0], ["Ga", 0.4995, 0.0021, 1.0], ["Ga", 0.6657, 0.3328, 0.9986], ["Ga", 0.8302, 0.6653, 0.9993], ["Ga", 0.8411, 0.1731, 0.0012], ["N", 0.1668, 0.6699, 0.0146], ["N", 0.3339, 0.0016, 0.0142], ["N", 0.1685, 0.1684, 0.015], ["N", 0.336, 0.5045, 0.0139], ["N", 0.5016, 0.8356, 0.013], ["N", 0.5011, 0.3344, 0.0136], ["N", 0.6663, 0.673, 0.0131], ["N", 0.8388, 0.0058, 0.0148], ["N", 0.6697, 0.1695, 0.013], ["N", 0.8305, 0.4989, 0.013], ["N", 0.9971, 0.8291, 0.0144], ["N", 0.003, 0.3374, 0.0157], ["Ga", 0.1672, 0.6673, 0.0567], ["Ga", 0.3333, 1.0, 0.0567], ["Ga", 0.1671, 0.1669, 0.0572], ["Ga", 0.3342, 0.5014, 0.0565], ["Ga", 0.5, 0.8332, 0.056], ["Ga", 0.5003, 0.3334, 0.0564], ["Ga", 0.6667, 0.6677, 0.0562], ["Ga", 0.8339, 0.0006, 0.0571], ["Ga", 0.6671, 0.1674, 0.0562], ["Ga", 0.8328, 0.4998, 0.0562], ["Ga", 0.9996, 0.832, 0.0567], ["Ga", 0.0004, 0.3339, 0.0575], ["N", 0.0, 0.5, 0.0706], ["N", 0.1667, 0.8333, 0.0706], ["N", 0.0, 0.0, 0.0706], ["N", 0.1667, 0.3333, 0.0706], ["N", 0.3333, 0.6667, 0.0706], ["N", 0.3333, 0.1667, 0.0706], ["N", 0.5, 0.5, 0.0706], ["N", 0.6667, 0.8333, 0.0706], ["N", 0.5, 0.0, 0.0706], ["N", 0.6667, 0.3333, 0.0706], ["N", 0.8333, 0.6667, 0.0706], ["N", 0.8333, 0.1667, 0.0706], ["Ga", 0.0, 0.5, 0.1132], ["Ga", 0.1667, 0.8333, 0.1132], ["Ga", 0.0, 0.0, 0.1132], ["Ga", 0.1667, 0.3333, 0.1132], ["Ga", 0.3333, 0.6667, 0.1132], ["Ga", 0.3333, 0.1667, 0.1132], ["Ga", 0.5, 0.5, 0.1132], ["Ga", 0.6667, 0.8333, 0.1132], ["Ga", 0.5, 0.0, 0.1132], ["Ga", 0.6667, 0.3333, 0.1132], ["Ga", 0.8333, 0.6667, 0.1132], ["Ga", 0.8333, 0.1667, 0.1132], ["N", 0.1667, 0.6667, 0.1272], ["N", 0.3333, 1.0, 0.1272], ["N", 0.1667, 0.1667, 0.1272], ["N", 0.3333, 0.5, 0.1272], ["N", 0.5, 0.8333, 0.1272], ["N", 0.5, 0.3333, 0.1272], ["N", 0.6667, 0.6667, 0.1272], ["N", 0.8333, 1.0, 0.1272], ["N", 0.6667, 0.1667, 0.1272], ["N", 0.8333, 0.5, 0.1272], ["N", 0.0, 0.8333, 0.1272], ["N", 1.0, 0.3333, 0.1272], ["Ga", 0.1667, 0.6667, 0.1699], ["Ga", 0.3333, 1.0, 0.1699], ["Ga", 0.1667, 0.1667, 0.1699], ["Ga", 0.3333, 0.5, 0.1699], ["Ga", 0.5, 0.8333, 0.1699], ["Ga", 0.5, 0.3333, 0.1699], ["Ga", 0.6667, 0.6667, 0.1699], ["Ga", 0.8333, 1.0, 0.1699], ["Ga", 0.6667, 0.1667, 0.1699], ["Ga", 0.8333, 0.5, 0.1699], ["Ga", 0.0, 0.8333, 0.1699], ["Ga", 1.0, 0.3333, 0.1699], ["N", 0.0, 0.5, 0.1838], ["N", 0.1667, 0.8333, 0.1838], ["N", 0.0, 0.0, 0.1838], ["N", 0.1667, 0.3333, 0.1838], ["N", 0.3333, 0.6667, 0.1838], ["N", 0.3333, 0.1667, 0.1838], ["N", 0.5, 0.5, 0.1838], ["N", 0.6667, 0.8333, 0.1838], ["N", 0.5, 0.0, 0.1838], ["N", 0.6667, 0.3333, 0.1838], ["N", 0.8333, 0.6667, 0.1838], ["N", 0.8333, 0.1667, 0.1838], ["Ga", 0.0, 0.5, 0.2265], ["Ga", 0.1667, 0.8333, 0.2265], ["Ga", 0.0, 0.0, 0.2265], ["Ga", 0.1667, 0.3333, 0.2265], ["Ga", 0.3333, 0.6667, 0.2265], ["Ga", 0.3333, 0.1667, 0.2265], ["Ga", 0.5, 0.5, 0.2265], ["Ga", 0.6667, 0.8333, 0.2265], ["Ga", 0.5, 0.0, 0.2265], ["Ga", 0.6667, 0.3333, 0.2265], ["Ga", 0.8333, 0.6667, 0.2265], ["Ga", 0.8333, 0.1667, 0.2265], ["N", 0.1667, 0.6667, 0.2404], ["N", 0.3333, 1.0, 0.2404], ["N", 0.1667, 0.1667, 0.2404], ["N", 0.3333, 0.5, 0.2404], ["N", 0.5, 0.8333, 0.2404], ["N", 0.5, 0.3333, 0.2404], ["N", 0.6667, 0.6667, 0.2404], ["N", 0.8333, 1.0, 0.2404], ["N", 0.6667, 0.1667, 0.2404], ["N", 0.8333, 0.5, 0.2404], ["N", 0.0, 0.8333, 0.2404], ["N", 1.0, 0.3333, 0.2404], ["H", 0.3333, 1.0, 0.2627], ["H", 0.1667, 0.1667, 0.2627], ["H", 0.3333, 0.5, 0.2627], ["H", 0.5, 0.8333, 0.2627], ["H", 0.6667, 0.6667, 0.2627], ["H", 0.6667, 0.1667, 0.2627], ["H", 0.8333, 0.5, 0.2627], ["H", 0.0, 0.8333, 0.2627], ["H", 1.0, 0.3333, 0.2627], ["O", 0.5407, 0.9989, 0.6528], ["Al", 0.7313, 0.2522, 0.7253], ["Mg", 0.1487, 0.675, 0.9417], ["Al", 0.3876, 0.7075, 0.7821], ["O", 0.0994, 0.8065, 0.863], ["O", 0.1098, 0.2948, 0.855], ["O", 0.3364, 0.6202, 0.7498], ["O", 0.8143, 0.5955, 0.8553], ["Al", 0.4785, 0.8225, 0.8821], ["Al", 0.6978, 0.8265, 0.7228], ["O", 0.1714, 0.8374, 0.6521], ["O", 0.6381, 0.5108, 0.9055], ["O", 0.059, 0.3809, 0.9103], ["O", 0.8281, 0.3134, 0.6919], ["Mg", 0.4389, 0.0223, 0.776], ["Al", 0.6107, 0.6053, 0.7811], ["O", 0.5054, 0.8915, 0.7902], ["O", 0.8154, 0.9649, 0.7478], ["O", 0.8745, 0.7914, 0.9019], ["Mg", 0.1529, 0.9455, 0.7351], ["O", 0.5792, 0.1647, 0.6986], ["O", 0.6455, 0.3274, 0.956], ["Mg", 0.2625, 0.2708, 0.7659], ["O", 0.9895, 0.7537, 0.7539], ["Mg", 0.1597, 0.6612, 0.6763], ["O", 0.2604, 0.8988, 0.7616], ["Al", 0.0147, 0.3588, 0.8744], ["O", 0.2815, 0.1535, 0.8504], ["O", 0.7041, 0.8971, 0.9589], ["Al", 0.9345, 0.6918, 0.8833], ["O", 0.6419, 0.6809, 0.7461], ["O", 0.3239, 0.6892, 0.9594], ["Al", 0.5072, 0.9951, 0.7141], ["O", 0.6538, 0.7418, 0.853], ["Mg", 0.0105, 0.3393, 0.6759], ["O", 0.4372, 0.4507, 0.8509], ["Al", 0.1418, 0.9592, 0.839], ["O", 0.3956, 0.7069, 0.8522], ["O", 0.457, 0.1895, 0.7957], ["O", 0.0104, 0.9784, 0.9623], ["O", 0.8811, 0.1985, 0.9611], ["Mg", 0.8433, 0.836, 0.943], ["O", 0.7808, 0.4216, 0.7439], ["O", 0.1697, 0.3404, 0.9619], ["Mg", 0.716, 0.0386, 0.773], ["O", 0.6543, 0.3182, 0.6507], ["Al", 0.6727, 0.6522, 0.6714], ["Mg", 0.3211, 0.3286, 0.9458], ["O", 0.1627, 0.999, 0.6949], ["O", 0.9928, 0.9946, 0.6509], ["O", 0.0198, 0.4972, 0.9619], ["Al", 0.8576, 0.9998, 0.671], ["O", 0.5001, 0.4111, 0.7617], ["O", 0.0397, 0.523, 0.7513], ["O", 0.6077, 0.9143, 0.7044], ["O", 0.5112, 0.0117, 0.9598], ["Al", 0.2902, 0.9865, 0.6737], ["Mg", 0.9349, 0.8936, 0.7721], ["Al", 0.4294, 0.1556, 0.8331], ["O", 0.0326, 0.6408, 0.9053], ["O", 0.1567, 0.0117, 0.9085], ["O", 0.8265, 0.0794, 0.8113], ["O", 0.6804, 0.8405, 0.6503], ["Al", 0.7941, 0.061, 0.9357], ["Mg", 0.8337, 0.4954, 0.6735], ["O", 0.8119, 0.8342, 0.6937], ["Mg", 0.782, 0.2335, 0.8257], ["Al", 0.6041, 0.3477, 0.7816], ["Al", 0.6518, 0.4908, 0.9429], ["Al", 0.5773, 0.1593, 0.9371], ["Al", 0.5084, 0.3506, 0.6712], ["O", 0.3625, 0.1609, 0.6546], ["O", 0.4821, 0.6311, 0.8005], ["O", 0.4983, 0.4757, 0.9596], ["Al", 0.8949, 0.3736, 0.7707], ["O", 0.5921, 0.2483, 0.8514], ["O", 0.8602, 0.2239, 0.7482], ["O", 0.8223, 0.1403, 0.6524], ["O", 0.9934, 0.9749, 0.8538], ["O", 0.5695, 0.9849, 0.8633], ["Al", 0.647, 0.155, 0.8802], ["O", 0.1754, 0.5075, 0.6976], ["O", 0.5342, 0.6642, 0.6914], ["O", 0.9755, 0.1376, 0.6972], ["O", 0.5882, 0.0864, 0.7471], ["O", 0.656, 0.4963, 0.6921], ["O", 0.3446, 0.8977, 0.698], ["Al", 0.0816, 0.5533, 0.8179], ["Al", 0.941, 0.5955, 0.7344], ["Al", 0.6841, 0.1805, 0.667], ["O", 0.3193, 0.8142, 0.8958], ["O", 0.1722, 0.3308, 0.6536], ["O", 0.0891, 0.0721, 0.7525], ["Al", 0.1187, 0.7811, 0.784], ["O", 0.3738, 0.3465, 0.6954], ["O", 0.0845, 0.9013, 0.8039], ["Mg", 0.666, 0.6986, 0.8931], ["O", 0.7918, 0.7615, 0.8007], ["Mg", 0.6166, 0.4363, 0.8649], ["O", 0.1674, 0.8472, 0.9596], ["O", 0.2205, 0.2811, 0.8057], ["Al", 0.2671, 0.3058, 0.8424], ["O", 0.2345, 0.694, 0.8017], ["O", 0.7902, 0.6464, 0.9592], ["O", 0.669, 0.5028, 0.8031], ["O", 0.3086, 0.1552, 0.9598], ["O", 0.9778, 0.6248, 0.8051], ["O", 0.73, 0.2933, 0.7908], ["O", 0.558, 0.7801, 0.9091], ["Mg", 0.3359, 0.5, 0.6753], ["Mg", 0.523, 0.502, 0.7225], ["Mg", 0.3148, 0.9983, 0.8883], ["O", 0.9843, 0.6518, 0.6984], ["Al", 0.4884, 0.6244, 0.8393], ["O", 0.092, 0.5385, 0.8562], ["Al", 0.1624, 0.6936, 0.8778], ["O", 0.36, 0.6888, 0.6534], ["O", 0.1361, 0.322, 0.7444], ["O", 0.8308, 0.2627, 0.8666], ["Al", 0.1643, 0.9963, 0.9468], ["Mg", 0.501, 0.83, 0.9451], ["O", 0.6993, 0.1262, 0.9173], ["O", 0.9895, 0.3804, 0.8044], ["Mg", 0.8046, 0.9037, 0.832], ["O", 0.8247, 0.6674, 0.6512], ["Al", 0.1767, 0.4948, 0.7358], ["Al", 0.8308, 0.6362, 0.8175], ["Mg", 0.9885, 0.8249, 0.6757], ["Al", 0.5257, 0.8152, 0.6704], ["Mg", 0.1759, 0.18, 0.6802], ["Al", 0.9826, 0.1461, 0.7366], ["O", 0.8957, 0.0264, 0.9131], ["O", 0.5189, 0.4974, 0.6487], ["O", 0.0029, 0.5005, 0.6517], ["O", 0.3308, 0.9726, 0.8382], ["Al", 0.031, 0.3569, 0.9467], ["Mg", 0.4317, 0.8754, 0.8299], ["Al", 0.9927, 0.9765, 0.8922], ["Mg", 0.0288, 0.2268, 0.8143], ["O", 0.4954, 0.1461, 0.9035]]}, "structure_after_r2scan": {"lattice_angstrom": [[9.567, 5.524, 0.0], [-9.567, 5.524, 0.0], [0.0, 0.0, 45.871]], "sites_fractional": [["Ga", 0.0011, 0.4985, 0.6123], ["Ga", 0.1672, 0.831, 0.6115], ["Ga", 0.0013, 0.9982, 0.6112], ["Ga", 0.1676, 0.3309, 0.6137], ["Ga", 0.3366, 0.6683, 0.6124], ["Ga", 0.3376, 0.1634, 0.6126], ["Ga", 0.5013, 0.4998, 0.6091], ["Ga", 0.6705, 0.8346, 0.6094], ["Ga", 0.5055, 0.9974, 0.6123], ["Ga", 0.6662, 0.3328, 0.6097], ["Ga", 0.8328, 0.6662, 0.6112], ["Ga", 0.8348, 0.1622, 0.6111], ["N", 0.1691, 0.6656, 0.5981], ["N", 0.3375, 0.9977, 0.5985], ["N", 0.1713, 0.1655, 0.5988], ["N", 0.3321, 0.4994, 0.5982], ["N", 0.5018, 0.832, 0.5971], ["N", 0.4985, 0.3301, 0.5969], ["N", 0.6682, 0.6672, 0.5964], ["N", 0.8368, 0.9997, 0.5964], ["N", 0.6691, 0.1659, 0.5975], ["N", 0.8342, 0.4998, 0.5976], ["N", 0.0014, 0.8316, 0.5975], ["N", 0.0012, 0.3307, 0.5983], ["Ga", 0.1671, 0.6665, 0.5555], ["Ga", 0.3342, 0.9999, 0.5556], ["Ga", 0.1677, 0.1671, 0.5558], ["Ga", 0.3322, 0.4999, 0.5555], ["Ga", 0.4997, 0.8331, 0.5549], ["Ga", 0.4992, 0.3323, 0.5547], ["Ga", 0.6673, 0.667, 0.5545], ["Ga", 0.8341, 0.0003, 0.5545], ["Ga", 0.6669, 0.1661, 0.5551], ["Ga", 0.8339, 0.5004, 0.5551], ["Ga", 0.0002, 0.8332, 0.5551], ["Ga", 0.0005, 0.3331, 0.5557], ["N", 0.0, 0.5, 0.5411], ["N", 0.1667, 0.8333, 0.5411], ["N", 0.0, 0.0, 0.5411], ["N", 0.1667, 0.3333, 0.5411], ["N", 0.3333, 0.6667, 0.5411], ["N", 0.3333, 0.1667, 0.5411], ["N", 0.5, 0.5, 0.5411], ["N", 0.6667, 0.8333, 0.5411], ["N", 0.5, 0.0, 0.5411], ["N", 0.6667, 0.3333, 0.5411], ["N", 0.8333, 0.6667, 0.5411], ["N", 0.8333, 0.1667, 0.5411], ["Ga", 0.0, 0.5, 0.4984], ["Ga", 0.1667, 0.8333, 0.4984], ["Ga", 0.0, 0.0, 0.4984], ["Ga", 0.1667, 0.3333, 0.4984], ["Ga", 0.3333, 0.6667, 0.4984], ["Ga", 0.3333, 0.1667, 0.4984], ["Ga", 0.5, 0.5, 0.4984], ["Ga", 0.6667, 0.8333, 0.4984], ["Ga", 0.5, 0.0, 0.4984], ["Ga", 0.6667, 0.3333, 0.4984], ["Ga", 0.8333, 0.6667, 0.4984], ["Ga", 0.8333, 0.1667, 0.4984], ["N", 0.1667, 0.6667, 0.4845], ["N", 0.3333, 1.0, 0.4845], ["N", 0.1667, 0.1667, 0.4845], ["N", 0.3333, 0.5, 0.4845], ["N", 0.5, 0.8333, 0.4845], ["N", 0.5, 0.3333, 0.4845], ["N", 0.6667, 0.6667, 0.4845], ["N", 0.8333, 1.0, 0.4845], ["N", 0.6667, 0.1667, 0.4845], ["N", 0.8333, 0.5, 0.4845], ["N", 0.0, 0.8333, 0.4845], ["N", 1.0, 0.3333, 0.4845], ["Ga", 0.1667, 0.6667, 0.4418], ["Ga", 0.3333, 1.0, 0.4418], ["Ga", 0.1667, 0.1667, 0.4418], ["Ga", 0.3333, 0.5, 0.4418], ["Ga", 0.5, 0.8333, 0.4418], ["Ga", 0.5, 0.3333, 0.4418], ["Ga", 0.6667, 0.6667, 0.4418], ["Ga", 0.8333, 1.0, 0.4418], ["Ga", 0.6667, 0.1667, 0.4418], ["Ga", 0.8333, 0.5, 0.4418], ["Ga", 0.0, 0.8333, 0.4418], ["Ga", 1.0, 0.3333, 0.4418], ["N", 0.0, 0.5, 0.4279], ["N", 0.1667, 0.8333, 0.4279], ["N", 0.0, 0.0, 0.4279], ["N", 0.1667, 0.3333, 0.4279], ["N", 0.3333, 0.6667, 0.4279], ["N", 0.3333, 0.1667, 0.4279], ["N", 0.5, 0.5, 0.4279], ["N", 0.6667, 0.8333, 0.4279], ["N", 0.5, 0.0, 0.4279], ["N", 0.6667, 0.3333, 0.4279], ["N", 0.8333, 0.6667, 0.4279], ["N", 0.8333, 0.1667, 0.4279], ["Ga", 0.0, 0.5, 0.3852], ["Ga", 0.1667, 0.8333, 0.3852], ["Ga", 0.0, 0.0, 0.3852], ["Ga", 0.1667, 0.3333, 0.3852], ["Ga", 0.3333, 0.6667, 0.3852], ["Ga", 0.3333, 0.1667, 0.3852], ["Ga", 0.5, 0.5, 0.3852], ["Ga", 0.6667, 0.8333, 0.3852], ["Ga", 0.5, 0.0, 0.3852], ["Ga", 0.6667, 0.3333, 0.3852], ["Ga", 0.8333, 0.6667, 0.3852], ["Ga", 0.8333, 0.1667, 0.3852], ["N", 0.1667, 0.6667, 0.3712], ["N", 0.3333, 1.0, 0.3712], ["N", 0.1667, 0.1667, 0.3712], ["N", 0.3333, 0.5, 0.3712], ["N", 0.5, 0.8333, 0.3712], ["N", 0.5, 0.3333, 0.3712], ["N", 0.6667, 0.6667, 0.3712], ["N", 0.8333, 1.0, 0.3712], ["N", 0.6667, 0.1667, 0.3712], ["N", 0.8333, 0.5, 0.3712], ["N", 0.0, 0.8333, 0.3712], ["N", 1.0, 0.3333, 0.3712], ["H", 0.3333, 1.0, 0.349], ["H", 0.1667, 0.1667, 0.349], ["H", 0.3333, 0.5, 0.349], ["H", 0.5, 0.8333, 0.349], ["H", 0.6667, 0.6667, 0.349], ["H", 0.6667, 0.1667, 0.349], ["H", 0.8333, 0.5, 0.349], ["H", 0.0, 0.8333, 0.349], ["H", 1.0, 0.3333, 0.349], ["Ga", 0.9997, 0.502, 0.0009], ["Ga", 0.1645, 0.8336, 0.0], ["Ga", 0.0002, 0.9997, 0.0019], ["Ga", 0.1652, 0.3349, 0.0015], ["Ga", 0.3261, 0.6661, 0.9987], ["Ga", 0.3305, 0.1664, 0.0003], ["Ga", 0.4978, 0.5022, 0.0001], ["Ga", 0.6704, 0.8448, 0.0001], ["Ga", 0.4972, 0.0018, 0.0005], ["Ga", 0.6633, 0.3322, 0.9987], ["Ga", 0.8277, 0.6648, 0.9992], ["Ga", 0.8387, 0.1725, 0.0012], ["N", 0.164, 0.6692, 0.0147], ["N", 0.3312, 0.0013, 0.0142], ["N", 0.166, 0.168, 0.0148], ["N", 0.3329, 0.5031, 0.0139], ["N", 0.4989, 0.8349, 0.0132], ["N", 0.4986, 0.3333, 0.0137], ["N", 0.6639, 0.6723, 0.0133], ["N", 0.8363, 0.0052, 0.0148], ["N", 0.668, 0.1694, 0.0132], ["N", 0.8287, 0.4985, 0.013], ["N", 0.9951, 0.8285, 0.0145], ["N", 0.0011, 0.3371, 0.0155], ["Ga", 0.1667, 0.6673, 0.0567], ["Ga", 0.3328, 1.0, 0.0566], ["Ga", 0.1668, 0.167, 0.057], ["Ga", 0.3336, 0.501, 0.0564], ["Ga", 0.4996, 0.833, 0.0561], ["Ga", 0.4999, 0.3331, 0.0563], ["Ga", 0.6664, 0.6677, 0.0562], ["Ga", 0.8337, 0.0006, 0.0571], ["Ga", 0.6669, 0.1675, 0.0563], ["Ga", 0.8326, 0.4998, 0.0561], ["Ga", 0.9993, 0.8319, 0.0566], ["Ga", 0.0004, 0.334, 0.0573], ["N", 0.0, 0.5, 0.0706], ["N", 0.1667, 0.8333, 0.0706], ["N", 0.0, 0.0, 0.0706], ["N", 0.1667, 0.3333, 0.0706], ["N", 0.3333, 0.6667, 0.0706], ["N", 0.3333, 0.1667, 0.0706], ["N", 0.5, 0.5, 0.0706], ["N", 0.6667, 0.8333, 0.0706], ["N", 0.5, 0.0, 0.0706], ["N", 0.6667, 0.3333, 0.0706], ["N", 0.8333, 0.6667, 0.0706], ["N", 0.8333, 0.1667, 0.0706], ["Ga", 0.0, 0.5, 0.1132], ["Ga", 0.1667, 0.8333, 0.1132], ["Ga", 0.0, 0.0, 0.1132], ["Ga", 0.1667, 0.3333, 0.1132], ["Ga", 0.3333, 0.6667, 0.1132], ["Ga", 0.3333, 0.1667, 0.1132], ["Ga", 0.5, 0.5, 0.1132], ["Ga", 0.6667, 0.8333, 0.1132], ["Ga", 0.5, 0.0, 0.1132], ["Ga", 0.6667, 0.3333, 0.1132], ["Ga", 0.8333, 0.6667, 0.1132], ["Ga", 0.8333, 0.1667, 0.1132], ["N", 0.1667, 0.6667, 0.1272], ["N", 0.3333, 1.0, 0.1272], ["N", 0.1667, 0.1667, 0.1272], ["N", 0.3333, 0.5, 0.1272], ["N", 0.5, 0.8333, 0.1272], ["N", 0.5, 0.3333, 0.1272], ["N", 0.6667, 0.6667, 0.1272], ["N", 0.8333, 1.0, 0.1272], ["N", 0.6667, 0.1667, 0.1272], ["N", 0.8333, 0.5, 0.1272], ["N", 0.0, 0.8333, 0.1272], ["N", 1.0, 0.3333, 0.1272], ["Ga", 0.1667, 0.6667, 0.1699], ["Ga", 0.3333, 1.0, 0.1699], ["Ga", 0.1667, 0.1667, 0.1699], ["Ga", 0.3333, 0.5, 0.1699], ["Ga", 0.5, 0.8333, 0.1699], ["Ga", 0.5, 0.3333, 0.1699], ["Ga", 0.6667, 0.6667, 0.1699], ["Ga", 0.8333, 1.0, 0.1699], ["Ga", 0.6667, 0.1667, 0.1699], ["Ga", 0.8333, 0.5, 0.1699], ["Ga", 0.0, 0.8333, 0.1699], ["Ga", 1.0, 0.3333, 0.1699], ["N", 0.0, 0.5, 0.1838], ["N", 0.1667, 0.8333, 0.1838], ["N", 0.0, 0.0, 0.1838], ["N", 0.1667, 0.3333, 0.1838], ["N", 0.3333, 0.6667, 0.1838], ["N", 0.3333, 0.1667, 0.1838], ["N", 0.5, 0.5, 0.1838], ["N", 0.6667, 0.8333, 0.1838], ["N", 0.5, 0.0, 0.1838], ["N", 0.6667, 0.3333, 0.1838], ["N", 0.8333, 0.6667, 0.1838], ["N", 0.8333, 0.1667, 0.1838], ["Ga", 0.0, 0.5, 0.2265], ["Ga", 0.1667, 0.8333, 0.2265], ["Ga", 0.0, 0.0, 0.2265], ["Ga", 0.1667, 0.3333, 0.2265], ["Ga", 0.3333, 0.6667, 0.2265], ["Ga", 0.3333, 0.1667, 0.2265], ["Ga", 0.5, 0.5, 0.2265], ["Ga", 0.6667, 0.8333, 0.2265], ["Ga", 0.5, 0.0, 0.2265], ["Ga", 0.6667, 0.3333, 0.2265], ["Ga", 0.8333, 0.6667, 0.2265], ["Ga", 0.8333, 0.1667, 0.2265], ["N", 0.1667, 0.6667, 0.2404], ["N", 0.3333, 1.0, 0.2404], ["N", 0.1667, 0.1667, 0.2404], ["N", 0.3333, 0.5, 0.2404], ["N", 0.5, 0.8333, 0.2404], ["N", 0.5, 0.3333, 0.2404], ["N", 0.6667, 0.6667, 0.2404], ["N", 0.8333, 1.0, 0.2404], ["N", 0.6667, 0.1667, 0.2404], ["N", 0.8333, 0.5, 0.2404], ["N", 0.0, 0.8333, 0.2404], ["N", 1.0, 0.3333, 0.2404], ["H", 0.3333, 1.0, 0.2627], ["H", 0.1667, 0.1667, 0.2627], ["H", 0.3333, 0.5, 0.2627], ["H", 0.5, 0.8333, 0.2627], ["H", 0.6667, 0.6667, 0.2627], ["H", 0.6667, 0.1667, 0.2627], ["H", 0.8333, 0.5, 0.2627], ["H", 0.0, 0.8333, 0.2627], ["H", 1.0, 0.3333, 0.2627], ["O", 0.5387, 0.9968, 0.6523], ["Al", 0.7218, 0.2512, 0.7246], ["Mg", 0.1439, 0.6746, 0.9404], ["Al", 0.3694, 0.7086, 0.7829], ["O", 0.0697, 0.7905, 0.8629], ["O", 0.0894, 0.2905, 0.8534], ["O", 0.3234, 0.6215, 0.7508], ["O", 0.7871, 0.5829, 0.8551], ["Al", 0.4547, 0.8127, 0.883], ["Al", 0.681, 0.8134, 0.7218], ["O", 0.1656, 0.8378, 0.6519], ["O", 0.623, 0.5072, 0.9063], ["O", 0.0437, 0.3724, 0.9095], ["O", 0.8215, 0.3091, 0.6914], ["Mg", 0.4248, 0.0202, 0.7751], ["Al", 0.6161, 0.6379, 0.7838], ["O", 0.4872, 0.891, 0.7915], ["O", 0.7959, 0.9534, 0.7478], ["O", 0.8559, 0.784, 0.902], ["Mg", 0.1387, 0.9427, 0.7352], ["O", 0.5719, 0.162, 0.698], ["O", 0.6395, 0.3262, 0.9564], ["Mg", 0.2483, 0.2636, 0.7647], ["O", 0.9752, 0.7519, 0.754], ["Mg", 0.1568, 0.6631, 0.6769], ["O", 0.2453, 0.8941, 0.7615], ["Al", 0.9957, 0.3518, 0.8737], ["O", 0.2586, 0.1516, 0.8499], ["O", 0.6963, 0.8957, 0.9591], ["Al", 0.9079, 0.6775, 0.8834], ["O", 0.6268, 0.6672, 0.7465], ["O", 0.3176, 0.6881, 0.9599], ["Al", 0.4995, 0.9923, 0.7135], ["O", 0.6366, 0.7398, 0.8533], ["Mg", 0.0058, 0.3389, 0.676], ["O", 0.4182, 0.4484, 0.8514], ["Al", 0.1224, 0.9513, 0.8402], ["O", 0.3753, 0.7017, 0.8527], ["O", 0.4417, 0.1741, 0.7991], ["O", 0.0019, 0.9732, 0.9626], ["O", 0.8751, 0.1973, 0.9611], ["Mg", 0.8331, 0.8336, 0.9431], ["O", 0.7785, 0.423, 0.7414], ["O", 0.1637, 0.3384, 0.9613], ["Mg", 0.7016, 0.034, 0.7722], ["O", 0.6504, 0.3166, 0.6503], ["Al", 0.6684, 0.6487, 0.6719], ["Mg", 0.3156, 0.327, 0.945], ["O", 0.1572, 0.9989, 0.695], ["O", 0.9866, 0.9924, 0.651], ["O", 0.0175, 0.4967, 0.9616], ["Al", 0.8506, 0.9962, 0.6711], ["O", 0.4619, 0.3538, 0.7578], ["O", 0.0313, 0.5241, 0.7517], ["O", 0.6015, 0.9138, 0.7037], ["O", 0.5066, 0.011, 0.9605], ["Al", 0.2831, 0.9856, 0.6738], ["Mg", 0.9244, 0.8947, 0.7725], ["Al", 0.407, 0.1473, 0.8359], ["O", 0.0073, 0.6286, 0.9057], ["O", 0.1418, 0.002, 0.9086], ["O", 0.8114, 0.0775, 0.8107], ["O", 0.678, 0.8411, 0.6501], ["Al", 0.7856, 0.0606, 0.9357], ["Mg", 0.83, 0.4934, 0.6737], ["O", 0.8054, 0.8292, 0.6939], ["Mg", 0.7681, 0.2339, 0.8244], ["Al", 0.5729, 0.3353, 0.783], ["Al", 0.6444, 0.4886, 0.9433], ["Al", 0.5694, 0.1575, 0.9377], ["Al", 0.5035, 0.3487, 0.6708], ["O", 0.3591, 0.1586, 0.6542], ["O", 0.4712, 0.6383, 0.8011], ["O", 0.4911, 0.4726, 0.9601], ["Al", 0.8784, 0.3747, 0.7697], ["O", 0.5702, 0.2434, 0.8536], ["O", 0.8463, 0.22, 0.7485], ["O", 0.8183, 0.1391, 0.652], ["O", 0.9747, 0.9677, 0.8544], ["O", 0.5459, 0.9772, 0.8652], ["Al", 0.631, 0.1506, 0.8806], ["O", 0.1703, 0.5079, 0.6979], ["O", 0.5337, 0.6673, 0.6919], ["O", 0.9657, 0.1337, 0.6972], ["O", 0.5751, 0.0809, 0.7467], ["O", 0.6509, 0.4919, 0.6921], ["O", 0.3375, 0.8942, 0.6973], ["Al", 0.0611, 0.5498, 0.8178], ["Al", 0.9341, 0.5963, 0.7341], ["Al", 0.6797, 0.1784, 0.6667], ["O", 0.2922, 0.7975, 0.8975], ["O", 0.1675, 0.3305, 0.6537], ["O", 0.072, 0.0679, 0.7523], ["Al", 0.1037, 0.779, 0.7842], ["O", 0.3684, 0.3449, 0.6944], ["O", 0.0742, 0.9006, 0.8044], ["Mg", 0.6483, 0.6951, 0.8933], ["O", 0.7809, 0.7648, 0.8019], ["Mg", 0.5917, 0.4277, 0.8664], ["O", 0.1626, 0.8456, 0.9596], ["O", 0.2082, 0.2862, 0.8044], ["Al", 0.2482, 0.3039, 0.8412], ["O", 0.2158, 0.6932, 0.8026], ["O", 0.7823, 0.6441, 0.9595], ["O", 0.6455, 0.505, 0.8002], ["O", 0.3001, 0.1524, 0.9596], ["O", 0.9572, 0.6206, 0.805], ["O", 0.7135, 0.2994, 0.7901], ["O", 0.5387, 0.7731, 0.9095], ["Mg", 0.3326, 0.5005, 0.6763], ["Mg", 0.5178, 0.4792, 0.7242], ["Mg", 0.3024, 0.9879, 0.8898], ["O", 0.9814, 0.6539, 0.6983], ["Al", 0.4706, 0.6226, 0.8399], ["O", 0.0698, 0.5306, 0.856], ["Al", 0.136, 0.6829, 0.8781], ["O", 0.3583, 0.6879, 0.6532], ["O", 0.1219, 0.3191, 0.7439], ["O", 0.8115, 0.2562, 0.866], ["Al", 0.1555, 0.9927, 0.9468], ["Mg", 0.4936, 0.8289, 0.9457], ["O", 0.6906, 0.1259, 0.9174], ["O", 0.9696, 0.3782, 0.8039], ["Mg", 0.7897, 0.9066, 0.8332], ["O", 0.8197, 0.6648, 0.6513], ["Al", 0.1664, 0.4937, 0.7362], ["Al", 0.8092, 0.6266, 0.8175], ["Mg", 0.9827, 0.8234, 0.6755], ["Al", 0.5229, 0.8165, 0.6698], ["Mg", 0.1699, 0.1799, 0.6808], ["Al", 0.9688, 0.144, 0.7365], ["O", 0.8849, 0.0214, 0.9137], ["O", 0.5168, 0.4978, 0.6487], ["O", 0.9997, 0.5008, 0.6517], ["O", 0.3086, 0.9659, 0.8437], ["Al", 0.0242, 0.3545, 0.9461], ["Mg", 0.4097, 0.8726, 0.8309], ["Al", 0.9777, 0.968, 0.8925], ["Mg", 0.0149, 0.2288, 0.8121], ["O", 0.4801, 0.1394, 0.9052]]}, "definitions": "The barrier for holes is the channel's valence edge less the insulator's, and that for electrons is the insulator's conduction edge less the channel's. By our own rule, the glass's valence edge passes over one filled level for every 20 anions, which in oxides usually puts it 0.2 to 0.7 eV under the highest, and with nitrogen can put it further. Its conduction edge passes over up to as many empty levels that are spread over fewer than ten atoms.", "run_times": ["r²SCAN and HSE06 on the channel's crystal (4 atoms): 11 s on 16 vCPUs (Intel Xeon).", "melt, quench and vibrations of the glass with PET-MAD, 6 runs (131 atoms): 1,795 to 3,274 s each on 4 vCPUs (AMD EPYC, Intel Xeon).", "r²SCAN relaxation of the glass in the DFT code, 6 runs (131 atoms): 74 to 202 s each on 16 vCPUs (AMD EPYC, Intel Xeon).", "levels of the glass in the DFT code, once with HSE06 and twice with dielectric-dependent PBE0, 6 runs (131 atoms): 227 to 406 s each on 16 vCPUs (AMD EPYC).", "melt and quench of the insulator on the channel with PET-MAD, 10 runs (308 atoms): 915 to 2,084 s each on 16 vCPUs (AMD EPYC, Intel Xeon).", "r²SCAN relaxation of the stack in the DFT code, 10 runs (398 atoms): 268 to 1,074 s each on 16 vCPUs (AMD EPYC, Intel Xeon)."]}